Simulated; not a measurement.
{"formula": "CuNi2TeO6", "space_group": "P1", "property": "band gap and magnetic moments under pressure", "method": {"name": "r²SCAN+U (U = 2.4 eV on Ni), from cells of slightly less and more volume with the shape and atoms relaxed, at 0 K", "program": "dft", "known_error": "In our tests of r²SCAN on nine mostly stiff crystals without moments, the gap's dE/d ln V was on average 1.0 eV from the measured one and its dE/dP 7 meV per GPa, though a soft crystal's error per GPa can be many times that, and those tests say nothing of a magnet's slopes."}, "notes": ["The slopes leave out spin–orbit coupling, which can change them.", "The remaining notes are on the crystal's structure and ground state.", "r²SCAN binds monovalent Cu in oxides too weakly against divalent Cu and the metal, by about 0.1 eV for each Cu atom in our test against measurement. So it makes Cu₂O unstable against CuO and Cu, though the real one is stable.", "r²SCAN+U can choose the wrong magnetic order, or give one to a crystal that really has none."], "caution": "The crystal's structure or ground state is in some doubt; see the notes after the results.", "structure": {"cell": {"a": 5.018, "b": 5.156, "c": 5.375, "alpha": 63.18, "beta": 89.52, "gamma": 61.64}, "sites": [["Cu", "1a", 0, 0, 0], ["Ni", "1a", 0.2069, 0.5831, 0.6081], ["Ni", "1a", 0.7246, 0.5607, 0.1343], ["Te", "1a", 0.5148, 0.9733, 0.5324], ["O", "1a", 0.1352, 0.08, 0.3154], ["O", "1a", 0.3012, 0.0914, 0.8074], ["O", "1a", 0.4399, 0.4219, 0.3402], ["O", "1a", 0.5932, 0.5196, 0.794], ["O", "1a", 0.7918, 0.803, 0.3159], ["O", "1a", 0.9039, 0.7929, 0.811]], "relaxed_in": "r²SCAN+U (U = 2.4 eV on Ni)", "starting_structure": "a calculated one from the Alexandria database"}, "values": {"gap_slope_with_pressure_meV_per_GPa": -11.1, "gap_slope_with_log_volume_eV": 1.85, "least_direct_gap_slope_with_log_volume_eV": 1.46, "log_moment_slope_with_log_volume": 0.08, "hydrostatic_bulk_modulus_GPa": 166}, "ground_state": {"method": "r²SCAN+U", "program": "dft", "energy_above_hull_meV_per_atom": 31, "band_gap_eV": 0.77, "band_gap_with_spin_orbit_eV": 0.76, "magnetic_order": "ferrimagnetic", "kind_of_order_is_decided_in_this_method": false}, "notes_on_the_results": {"notes": ["With 2% less and more volume (steps of 0.02 in ln V), and the shape and atoms relaxed, in the same magnetic order, the pressure changes by +3.51 and −3.14 GPa, which is a bulk modulus of 166 GPa. Each 1% of volume changes a by 0.24%, b by 0.30% and c by 0.26%, and the angles too.", "The r²SCAN+U gap changes by −40 meV when squeezed and by +34 meV when stretched, so dE/d ln V is 1.85 eV and dE/dP is −11.1 meV per GPa.", "The least direct gap changes by −29 meV when squeezed and by +29 meV when stretched, so its dE/d ln V is 1.46 eV and its dE/dP is −8.8 meV per GPa.", "The integral of the spin density's size, which is 0.47 μB per atom, changes by −0.17% when squeezed and by +0.15% when stretched, so d ln m/d ln V is 0.08. The net moment doesn't change.", "The remaining notes are on the crystal's structure and ground state.", "The magnetic order is undecided, since the lowest states are too close to rank with confidence.", "The gap depends on the order: in r²SCAN+U and on the same k-points, another state, with opposed spins and no net moment, has a gap that is 0.12 eV wider.", "The crystal has moments on Cu, which has no U, and in our tests on such compounds the gap in r²SCAN+U was typically a third of HSE06's."]}, "run_times": {"this_property": ["r²SCAN+U relaxation in a fixed cell, 11 runs (10 atoms, 392 k-points, spin-polarised): from 49 s (2 steps) to 1.8 min (6 steps) on 16 vCPUs (AMD EPYC), summing to 14 min.", "r²SCAN+U single point with band energies, 3 runs (10 atoms, 392 k-points, spin-polarised): from 32 s (bands at 158 k-points) to 40 s (bands at 128 k-points) on 16 vCPUs (AMD EPYC), summing to 1.9 min.", "Together these used 4.1 vCPU-hours."]}}